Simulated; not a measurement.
{"formula": "TlPdTe", "space_group": "C2/m", "property": "Bader charges", "method": {"name": "r²SCAN+rVV10, with Bader's analysis of the density", "program": "our DFT code", "known_error": "In our tests on over 100 crystals, our DFT code's and VASP's mean charges of an element differed by 0.01 e in the median, and by about 0.3 e at most, in perchlorates, where our DFT code's match a calculation with all the electrons."}, "notes": ["Sites are numbered by element in the order of the structure's list, and are given only where an element's atoms differ by 0.05 e or more.", "A Bader charge is not an oxidation state: in a salt it's usually smaller, and in an alloy it also counts how the atoms share the space.", "Our own script averages the atoms' charges, and gives any maximum of the density on a bond between two like atoms of a non-metal or metalloid to those atoms.", "Electrons between the atoms, as in an electride, count as an atom's unless the density has a maximum there.", "The values leave out spin–orbit coupling."], "structure": {"cell": {"a": 12.565, "b": 4.007, "c": 6.404, "beta": 95.55}, "sites": [["Tl", "4i", 0.1453, 0, 0.3789], ["Pd", "2a", 0, 0, 0], ["Pd", "2d", 0, 0.5, 0.5], ["Te", "4i", 0.3859, 0, 0.1353]], "relaxed_in": "r²SCAN+rVV10", "starting_structure": "a calculated one from the Alexandria database"}, "values": {"mean_charges_e": {"Tl": 0.38, "Pd": -0.27, "Te": -0.11}, "charges_of_unlike_sites_e": {"Pd1": -0.22, "Pd2": -0.32}, "mean_basin_volumes_Å3": {"Tl": 28.2, "Pd": 19.7, "Te": 32.4}}, "ground_state": {"method": "r²SCAN+rVV10", "program": "our DFT code", "energy_above_hull_meV_per_atom": 30, "magnetic_order": "none"}, "notes_on_the_results": {"notes": ["The remaining notes are on the crystal's structure and ground state.", "The crystal lies 30 meV per atom above another structure of this formula, one from Alexandria in space group C2/m too, with much the same sites but 4% smaller in volume."]}, "run_times": {"this_property": ["Our DFT code, r²SCAN+rVV10 single point with Bader charges (6 atoms, 576 k-points): 9 s on 16 vCPUs (Intel Xeon)."]}}